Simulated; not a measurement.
{"formula": "Ac6TeO12", "space_group": "R-3", "property": "effective masses", "method": {"name": "r²SCAN without spin–orbit coupling or phonons, as the bare bands' conductivity masses, averaged over each edge's carriers at 300 K", "program": "The DFT code and BoltzTraP2 26.3.1"}, "notes": ["A carrier's mass is the harmonic mean over directions.", "The distance to the next band is the least at one k-point, among the states within 0.1 eV of the edge.", "Spin–orbit coupling on its heavy atoms can change the masses markedly.", "Coordinates of k are in the reciprocal axes of the conventional cell.", "The remaining notes are on the crystal's structure and ground state.", "The gap in r²SCAN is typically 20 to 30% too narrow, by our tests."], "caution": "Some of these results are doubtful; see the notes after them.", "values": {"electron_mass_mₑ": 0.59, "electron_masses_by_direction_mₑ": {"in the ab plane": 0.57, "along c": 0.64}, "electron_density_of_states_mass_mₑ": 0.57, "effective_density_of_conduction_states_at_300_K_per_cm3": 1.1e+19, "conduction_bottom_at": "Γ", "distance_to_the_next_conduction_band_eV": 1.38, "hole_mass_mₑ": 6.2, "hole_masses_by_direction_mₑ": {"in the ab plane": 5.0, "along c": 12}, "hole_density_of_states_mass_mₑ": 16, "effective_density_of_valence_states_at_300_K_per_cm3": 1.6e+21, "valence_top_at": "near k = (0.48, −0.41, 0.03)", "distance_to_the_next_valence_band_eV": 0.0}, "structure": {"cell": {"a": 10.698, "c": 10.233}, "sites": [["Ac", "18f", 0.0478, 0.2533, 0.6513], ["Te", "3a", 0, 0, 0], ["O", "18f", 0.0392, 0.2289, 0.4064], ["O", "18f", 0.0403, 0.1707, 0.8952]], "relaxed_in": "r²SCAN", "starting_structure": "a calculated one from the Alexandria database"}, "ground_state": {"method": "r²SCAN", "program": "dft", "energy_above_hull_meV_per_atom": 0, "magnetic_order": "none"}, "notes_on_the_results": {"on_the_method": {"known_error": "We have no test on bands as narrow as its holes', whose masses depend strongly on the functional, and whose real carriers often hop as small polarons, while in our tests the electrons' masses of 12 semiconductors were 8% off HSE06's."}}, "run_times": {"this_property": ["r²SCAN single point with band energies, 5 runs (19 atoms, 54 k-points): from 21 s (bands at 32 k-points) to 1.7 min (bands at 320 k-points) on 16 vCPUs, summing to 4.9 min.", "r²SCAN single point with band energies (19 atoms, 54 k-points, bands at 1 k-point): 36 s on 4 vCPUs (Intel Xeon).", "BoltzTraP2, band interpolation and Boltzmann transport (19 atoms, 8 bands, 488 irreducible k-points): 4 s on 4 vCPUs (AMD EPYC).", "Together these used 81 vCPU-minutes."]}}